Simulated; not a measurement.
{"formula": "Ti2CuSi4", "space_group": "Cmcm", "property": "orbital make-up of the electronic states", "method": {"name": "r²SCAN, with Löwdin's projections of the states", "program": "our DFT code", "known_error": "In our tests on 61 crystals, our DFT code and VASP agreed within 0.05 eV on a centre and 1 point on a share nine times in ten, but another choice of orbitals often changes a share by 10 to 60% of itself, and typically moves a centre by 0.1 eV, or by 0.3 for an early metal's d and 0.7 for a metal's p."}, "notes": ["Our DFT code projects the states on free atoms' orbitals, made orthogonal by Löwdin's method, and our own script averages over energy, so counts and shares are approximate.", "A shell's centre is the mean energy of the middle 80% of its filled states, over all its element's atoms, and its marks are the means around their 10% and 90% points. Its count includes its share of the bonds, so a formally empty shell has one too.", "Energies are from the Fermi level, and states are counted down to −12 eV, or −17 for Ti 3d and Si 3p. A shell may have gaps between its marks, so its centre is a mean and needn't be a level. Weight in a distant band can pull a mark far out, and the centre too.", "Densities of states are of both spins, and are converged to about 5%, except beside narrow peaks and in dips. Those at the Fermi level are averaged over about 0.1 eV, so beside a steep edge they take in its tail.", "The rest of the states lies in shells that aren't named, such as most elements' outer s, or in no orbital, as between the atoms. Most metals' empty p shells aren't projected on, so their neighbours' counts and shares take in part of that weight."], "structure": {"cell": {"a": 3.551, "b": 30.645, "c": 3.563}, "sites": [["Ti", "4c", 0, 0.045, 0.25], ["Ti", "4c", 0, 0.3256, 0.25], ["Cu", "4c", 0, 0.75, 0.25], ["Si", "4c", 0, 0.1981, 0.25], ["Si", "4c", 0, 0.474, 0.25], ["Si", "4c", 0, 0.6109, 0.25], ["Si", "4c", 0, 0.8892, 0.25]], "relaxed_in": "r²SCAN", "starting_structure": "a calculated one, made by putting other elements into a structure from the Materials Project or the Crystallography Open Database and relaxing it with the learned potential PET-OMat"}, "values": {"filled_shells": {"Ti 3d": {"electrons_per_atom": 3.2, "centre_eV": -2.15, "lower_mark_eV": -6.1, "upper_mark_eV": -0.4}, "Cu 3d": {"electrons_per_atom": 9.7, "centre_eV": -3.71, "lower_mark_eV": -5.1, "upper_mark_eV": -2.2}, "Si 3p": {"electrons_per_atom": 2.9, "centre_eV": -4.06, "lower_mark_eV": -8.9, "upper_mark_eV": -1.2}}, "states_at_the_fermi_level_per_eV_per_atom": 0.31, "mean_states_per_eV_per_atom_in_ranges_from_the_fermi_level": {"−1.5 to 0 eV": 0.47, "−0.3 to 0 eV": 0.4, "0 to 0.3 eV": 0.29, "0 to 1.5 eV": 0.34}, "shares_at_the_fermi_level_percent": {"Ti 3d": 62, "Si 3p": 24, "Cu 3d": 5, "the rest": 9}, "states_at_the_fermi_level_per_eV_per_atom_of_its_element": {"Ti 3d": 0.67, "Cu 3d": 0.11, "Si 3p": 0.13}}, "ground_state": {"method": "r²SCAN", "program": "our DFT code", "energy_above_hull_meV_per_atom": 0, "magnetic_order": "none"}, "notes_on_the_results": {"notes": ["Within 1.5 eV of the Fermi level the density of states, per eV and atom and averaged over about 0.1 eV, is highest (0.55) at +1.45 eV. Within 1.5 eV of the Fermi level it is lowest (0.18) at +0.50 eV."]}, "run_times": {"this_property": ["Our DFT code, r²SCAN single point with density of states (14 atoms, 10×10×10 k-mesh, 6,498-point k-mesh for the density of states): 82 s on 16 vCPUs (AMD EPYC)."]}}